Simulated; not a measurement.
{"formula": "Cd4Te2SeS", "space_group": "I-42m", "property": "point defect", "of": {"defect": "F on Se's site"}, "method": {"name": "r²SCAN+rVV10 supercell at one k-point, searched from several starting structures in PBEsol, corrected for its size, and set against HSE06's band edges", "program": "VASP 6.6.1, with our DFT code for the band edges and the permittivity, and pydefect 0.10.1 for the correction", "known_error": "Twenty donors' levels were 0.15 eV from measured ones on average, but the seven deeper than 0.1 eV were 0.4 off and the worst 1.4; formation energies were 0.5 eV off for Schottky and Frenkel pairs, nearly all in halides, and a like calculation of neutral oxygen vacancies was 0.8 eV off."}, "notes": ["Charges from +1 to −1 were calculated, in a supercell of 48 atoms whose images lie 11.7 Å apart. There, at one mean-value k-point, away from Γ, VASP relaxed ten defect structures with PBEsol, and then, with r²SCAN+rVV10, the best at each charge that the defect held. A relaxation stops, often at its first step in the second functional, once it is predicted to gain under 4 meV more in the first or 8 meV in the second, and that gain is counted. One that runs out of steps may have up to 50 meV left. The size correction (after Kumagai and Oba) uses a static permittivity of 10.2 to 10.3 by axis.", "F₂ is taken as no richer than at 1000 K and 1 bar, and all else is at 0 K.", "Only the nearest neighbours are listed, so longer bonds may be left out.", "The remaining notes are on the crystal's structure and ground state.", "Without spin–orbit coupling, a narrow gap in r²SCAN+rVV10 of a compound of Sb, Te, Hg or Tl can be too wide as well as too narrow.", "With spin–orbit coupling a gap in r²SCAN+rVV10 is usually too narrow, so it needn't be nearer the real one than the gap without."], "values": {"host_band_gap_eV": 1.38, "stable_charges": [1, -1], "transition_levels": [{"charges": "+1/-1", "above_valence_band_eV": 1.24, "below_conduction_band_eV": 0.14}], "formation_energy_with_fermi_level_at_valence_band_top_eV": {"+1": 0.18, "-1": 2.66}, "formation_energy_with_fermi_level_in_mid_gap_eV": 0.87, "growth_for_these_energies": {"favours_the_defect": "most", "chemical_potentials_from_elements_at_0_K_eV": {"F": -3.79, "Se": -1.45}, "in_equilibrium_with": ["the phases into which the crystal would decompose, in its place", "elemental Cd", "solid CdSe from the Materials Project", "solid CdF₂ from the Materials Project"]}}, "structure": {"cell": {"a": 6.262, "c": 12.422}, "sites": [["Cd", "8i", 0.2426, 0.2426, 0.3871], ["Te", "4d", 0, 0.5, 0.25], ["Se", "2a", 0, 0, 0], ["S", "2b", 0, 0, 0.5]], "relaxed_in": "r²SCAN+rVV10", "starting_structure": "a calculated one from the Alexandria database"}, "ground_state": {"method": "r²SCAN+rVV10", "program": "our DFT code", "energy_above_hull_meV_per_atom": 26, "magnetic_order": "none"}, "notes_on_the_results": {"notes": ["Aligned by the mean electrostatic potential, HSE06's valence-band top lies 0.25 eV below r²SCAN+rVV10's, and its conduction-band bottom 0.22 eV above r²SCAN+rVV10's, whose gap is 0.92 eV with the supercell's settings. These values leave out spin–orbit coupling, which narrows the ground state's gap by 0.21 eV. Unless it is said below, a deep level stays put while those edges move, so its depth changes by that edge's shift.", "The level (+1/−1) takes more than one electron at once (negative U), and there the charge 0 lies 0.13 eV higher by a hydrogen-like estimate.", "At a charge of +1, it has 3 Cd at 2.27 to 2.78 Å, where Se had 4 Cd at 2.68 Å (of which 1 Cd is now 4.15 Å away), and lies 0.7 Å off the site, and one Cd atom has moved 0.8 Å away from the defect's site. At a charge of −1, it has 3 Cd at 2.23 to 2.64 Å, where Se had 4 Cd at 2.68 Å (of which 1 Cd is now 3.32 Å away), and lies 1.2 Å off the site, and one Cd atom has moved 1.0 Å towards the defect's site.", "These energies put the crystal 26 meV per atom above its competing phases of other formulas, which is within the functional's error, so it is taken as level with them, which narrows the chemical potentials' range or fixes them."]}, "run_times": {"this_property": ["Our DFT code, r²SCAN single point, 2 runs (8 atoms): 8 s (36 k-points) and 11 s (147 k-points) on 4 vCPUs (Intel Xeon).", "Our DFT code, r²SCAN single point with band energies, 3 runs (8 atoms): from 9 s (5×5×5 k-mesh, bands at 3 k-points) to 32 s (5×5×5 k-mesh, bands at 61 k-points) on 4 vCPUs (Intel Xeon), summing to 52 s.", "Our DFT code, HSE06 single point with band energies (8 atoms, 75 k-points, bands at 1 k-point): 85 s on 16 vCPUs (Intel Xeon).", "Our DFT code, r²SCAN DFPT Γ-point phonons, permittivity and Born charges with their ground state (8 atoms, 5×5×5 k-mesh, 9×9×9 k-mesh for the density and further k-points of its own for the field's response): 3.0 min on 4 vCPUs (Intel Xeon 6975P-C).", "pydefect, finite-size charge corrections, 9 runs: 2 s each on 4 vCPUs (AMD EPYC), summing to 18 s.", "Its runs, timed or not, include those on the perfect crystal, and any on an element, but not those behind its hull of competing phases."]}}